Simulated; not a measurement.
{"material": "amorphous SiO₂/largely crystalline HfO₂ with an oxide layer of 50% Ge and 50% Nb", "family": "dipole layers between amorphous silica and largely crystalline hafnia", "design": {"dopant": "Nb", "codopant": "Ge", "share": 50}, "added_cations_1e14_per_cm2": {"Ge": 3.63, "Nb": 3.63}, "method": "Learned potentials made this structure. NEP89 quenched the two films, and PET-MAD relaxed them, and then, with every mass set to 25 u, melted the middle of the stack at 5000 K, held it at 3200 K for 4.5 ps, cooled it to 1400 K in 9 ps and then to 100 K, and relaxed it. r²SCAN at 500 eV (PAW, Γ point, dipole correction) then relaxed it for up to 12 steps, towards 0.12 eV/Å. Atoms tagged 0 stayed where the potentials put them, and those tagged 2 moved as one body. The undoped stacks' and crystalline oxides' values were calculated beforehand in the DFT code, with the same PAW files. A threshold shift is the vacuum step of a blank, which is the same stack with a layer of HfO₂, less this stack's.", "check_against_measurements": "This method missed its check: for six elements, differences between mean shifts were 0.32 V off, where 0.25 was allowed and predicting no change gives 0.44. That supports a large change's direction, and not its size. The other quantities are unchecked. No measured shift was compared for Ge. No measured shift was compared for Nb.", "limits": "There is no silicon channel, gate metal or fixed charge, and the layer was put at the interface by hand. The potentials have no explicit long-range electrostatics. PET-MAD's energies favour large dipoles more than r²SCAN's do, so it probably exaggerates differences between layers. The slab's free faces can set its gap. The melt's height is fixed by an assumed volume for each oxide, which the added thickness mostly repeats.", "note": "This is one small glass. Its step scatters from glass to glass by 0.6 to 1.2 V, depending on the layer, so only the mean of many is a prediction. A state's shares are as the DFT code divides it among the atoms, and another division would give other shares.", "zero_of_the_shifts": "The blank only adds HfO₂ to HfO₂, which should shift nothing, yet its vacuum step lies 0.26 ± 0.05 V from that of the stack with no layer, for an unknown cause. So the zero of these shifts is unsure by about that much, and those from the blank were mostly more negative than the measured ones. This layer's mean shift is negative from the blank and positive from the stack with no layer, so the calculation doesn't show which way it moves a threshold.", "threshold_shift_of_all_cells_V": {"mean": -0.135, "standard_error": 0.064, "cells": 125, "mean_from_the_stack_with_no_layer": 0.124}, "r2SCAN": {"vacuum_step_hafnia_less_silica_eV": -0.935, "slab_gap_eV": 3.045, "highest_filled_state_shares": {"O": 0.95, "Si": 0.0, "Hf": 0.05, "Nb": 0.0, "Ge": 0.0}, "lowest_empty_state_shares": {"O": 0.32, "Si": 0.0, "Hf": 0.07, "Nb": 0.61, "Ge": 0.0}, "threshold_shift_V": -0.89, "largest_force_left_eV_per_angstrom": 0.067, "dopants": {"Ge": {"effective_coordination_number": 3.95, "oxygen_bond_angstrom": 1.761, "share_of_its_oxygens_on_Si": 0.25, "share_of_its_oxygens_on_Hf": 0.75}, "Nb": {"effective_coordination_number": 4.52, "oxygen_bond_angstrom": 1.897, "share_of_its_oxygens_on_Si": 0.24, "share_of_its_oxygens_on_Hf": 0.65}}, "Si_O_Si_bridges": 43, "oxygens_on_one_Si": 10, "O_O_bonds": 0}, "structure_from_the_learned_potentials": {"cell_angstrom": [10.5, 10.5, 29.0], "elements": "O Si O O O O O O Si Si O O O Si O O O Si O O Si O O O Si Si O Si Si Si Si O O O O O O Si Si O Si O Si O O O O O Si Si O O O Si O O O Si O O Si O Si O O Si Si O O O O O Hf O O O Hf O O O O O O O O O Hf O Hf O O O O O O O Hf O O O O O Hf O Hf O O O Hf O Hf Hf Hf O O O Hf O Hf Hf O O O Hf Hf O Hf O Hf O O Hf O O O Hf O Hf Hf Hf O Hf O O O O Nb Ge Nb O Nb O Ge O Nb O Ge O O O O Ge O O O O O O O O", "tags": "11000011000111110101000110110001100010001001010111000100100101010110100021211122221122221212212211122111121222221212111121122122212211111212211111111111111111111111111111", "positions_angstrom": [[8.777, 4.451, 12.227], [0.852, 1.018, 9.185], [7.84, 9.416, 5.534], [8.157, 5.403, 7.323], [1.144, 0.239, 5.78], [3.814, 4.537, 5.521], [7.564, 8.879, 9.909], [6.86, 0.892, 9.511], [5.002, 1.686, 6.056], [2.759, 5.348, 6.484], [5.724, 2.92, 5.31], [5.8, 6.643, 16.358], [5.152, 9.492, 10.212], [5.167, 9.67, 11.821], [6.098, 4.596, 12.142], [7.472, 4.842, 14.516], [7.448, 3.324, 8.831], [9.462, 5.49, 11.184], [1.737, 1.59, 7.902], [3.568, 9.529, 12.151], [8.158, 5.497, 5.695], [0.932, 2.723, 5.582], [3.029, 6.828, 5.902], [9.327, 4.948, 9.672], [8.695, 8.388, 10.963], [9.995, 9.21, 8.586], [10.033, 8.601, 10.078], [6.305, 1.317, 13.509], [6.322, 9.556, 6.1], [4.019, 7.942, 6.518], [8.679, 4.283, 8.373], [5.311, 5.612, 9.861], [8.557, 6.827, 11.319], [1.177, 5.092, 6.382], [6.14, 9.698, 7.718], [0.122, 8.522, 5.538], [5.286, 2.953, 10.082], [4.744, 5.787, 8.38], [5.435, 4.437, 5.765], [9.903, 0.354, 8.636], [5.125, 4.348, 10.878], [5.652, 0.36, 5.439], [0.051, 3.935, 6.16], [2.015, 1.944, 15.183], [9.838, 3.474, 7.555], [2.256, 1.234, 12.139], [8.956, 8.503, 7.574], [1.858, 10.434, 9.955], [2.179, 10.224, 11.528], [6.241, 2.272, 8.954], [4.578, 7.365, 7.954], [5.369, 8.294, 5.686], [9.338, 4.465, 5.206], [7.409, 4.149, 13.03], [8.583, 6.984, 5.295], [2.973, 9.179, 6.427], [0.408, 2.003, 10.444], [1.333, 9.26, 6.384], [5.412, 1.902, 7.601], [1.055, 3.546, 12.536], [9.041, 8.372, 5.952], [7.696, 7.804, 18.583], [1.845, 1.586, 6.283], [8.664, 9.209, 12.355], [5.596, 4.886, 7.327], [0.851, 2.066, 12.035], [6.442, 9.848, 9.289], [3.397, 1.702, 5.873], [10.41, 1.302, 13.179], [3.217, 5.222, 8.066], [0.969, 8.95, 7.941], [6.674, 5.241, 5.066], [6.358, 7.801, 23.508], [2.774, 6.845, 12.518], [10.315, 6.063, 23.881], [9.618, 3.263, 17.937], [9.848, 7.867, 19.53], [0.554, 2.431, 20.31], [2.256, 9.559, 23.928], [5.061, 9.55, 23.877], [2.575, 4.303, 22.104], [10.356, 4.314, 21.918], [7.241, 4.614, 17.995], [6.424, 6.136, 20.269], [2.257, 6.053, 23.922], [7.831, 0.804, 22.117], [6.357, 0.802, 23.504], [7.503, 9.555, 23.934], [10.07, 4.029, 19.719], [10.362, 0.806, 21.921], [4.727, 7.744, 18.745], [10.307, 2.566, 23.872], [2.581, 0.804, 22.113], [5.811, 9.308, 16.764], [5.112, 7.796, 21.919], [7.834, 7.808, 22.123], [2.236, 8.338, 13.749], [1.307, 6.953, 14.844], [2.848, 4.705, 14.122], [5.104, 4.3, 21.912], [2.251, 2.558, 23.923], [1.161, 9.305, 12.356], [0.963, 9.883, 17.278], [9.256, 5.959, 20.198], [1.596, 0.83, 20.177], [10.364, 7.82, 21.928], [7.933, 0.285, 17.936], [7.828, 4.31, 22.111], [3.695, 6.053, 22.395], [7.498, 2.555, 23.923], [8.946, 6.058, 22.407], [1.107, 4.307, 23.501], [6.687, 4.214, 19.941], [5.11, 0.797, 21.916], [2.768, 3.788, 16.818], [5.06, 6.046, 23.873], [2.733, 8.108, 19.518], [8.979, 9.618, 20.329], [7.864, 9.068, 17.0], [3.043, 5.103, 18.667], [5.056, 2.554, 23.87], [2.779, 8.919, 17.513], [1.353, 9.75, 15.099], [1.113, 7.808, 23.511], [1.108, 0.807, 23.506], [8.375, 2.852, 20.28], [3.697, 9.554, 22.4], [7.503, 6.052, 23.932], [8.941, 2.559, 22.398], [3.281, 2.159, 20.163], [10.313, 9.566, 23.892], [3.692, 2.554, 22.393], [1.097, 7.0, 19.093], [8.001, 8.319, 15.092], [3.263, 9.782, 20.368], [3.892, 2.404, 15.79], [1.319, 4.237, 18.707], [6.353, 4.303, 23.5], [7.537, 0.515, 19.815], [8.95, 9.559, 22.412], [2.582, 7.806, 22.116], [0.764, 2.819, 17.09], [5.295, 3.887, 15.994], [3.347, 6.205, 20.267], [5.743, 0.647, 12.136], [7.205, 0.216, 14.291], [4.454, 8.123, 16.693], [0.723, 0.856, 14.662], [6.638, 5.019, 16.267], [3.09, 6.309, 17.04], [1.979, 5.393, 15.622], [0.929, 9.493, 19.395], [7.485, 9.105, 13.652], [3.859, 8.355, 14.958], [2.168, 5.12, 12.28], [1.573, 1.144, 18.112], [4.542, 2.218, 18.989], [5.012, 1.713, 14.359], [6.014, 8.62, 12.741], [0.529, 5.788, 11.472], [6.297, 9.511, 20.099], [6.232, 7.791, 19.736], [7.279, 2.556, 13.197], [0.453, 4.432, 15.798], [4.753, 4.027, 18.931], [9.86, 8.683, 17.495], [6.128, 2.086, 19.681], [3.544, 4.369, 11.284], [4.376, 1.464, 17.449], [10.346, 0.997, 16.192]]}, "structure_after_r2SCAN": {"cell_angstrom": [10.5, 10.5, 29.0], "elements": "O Si O O O O O O Si Si O O O Si O O O Si O O Si O O O Si Si O Si Si Si Si O O O O O O Si Si O Si O Si O O O O O Si Si O O O Si O O O Si O O Si O Si O O Si Si O O O O O Hf O O O Hf O O O O O O O O O Hf O Hf O O O O O O O Hf O O O O O Hf O Hf O O O Hf O Hf Hf Hf O O O Hf O Hf Hf O O O Hf Hf O Hf O Hf O O Hf O O O Hf O Hf Hf Hf O Hf O O O O Nb Ge Nb O Nb O Ge O Nb O Ge O O O O Ge O O O O O O O O", "tags": "11000011000111110101000110110001100010001001010111000100100101010110100021211122221122221212212211122111121222221212111121122122212211111212211111111111111111111111111111", "positions_angstrom": [[8.48, 4.495, 12.259], [0.797, 1.087, 9.134], [7.84, 9.416, 5.534], [8.157, 5.403, 7.323], [1.144, 0.239, 5.78], [3.814, 4.537, 5.521], [7.402, 8.92, 9.927], [6.818, 0.944, 9.538], [5.002, 1.686, 6.056], [2.759, 5.348, 6.484], [5.724, 2.92, 5.31], [4.964, 6.818, 16.148], [4.991, 9.671, 10.15], [4.943, 9.793, 11.764], [5.812, 4.496, 12.179], [7.038, 4.997, 14.496], [7.448, 3.324, 8.831], [9.224, 5.509, 11.219], [1.737, 1.59, 7.902], [3.36, 9.69, 12.078], [8.158, 5.497, 5.695], [0.932, 2.723, 5.582], [3.029, 6.828, 5.902], [9.277, 4.914, 9.715], [8.525, 8.382, 10.939], [9.995, 9.21, 8.586], [9.886, 8.601, 10.077], [6.064, 1.323, 13.647], [6.322, 9.556, 6.1], [4.019, 7.942, 6.518], [8.679, 4.283, 8.373], [5.261, 5.618, 9.875], [8.275, 6.82, 11.21], [1.177, 5.092, 6.382], [6.14, 9.698, 7.718], [0.122, 8.522, 5.538], [5.168, 2.99, 10.016], [4.744, 5.787, 8.38], [5.435, 4.437, 5.765], [9.903, 0.354, 8.636], [4.925, 4.352, 10.85], [5.652, 0.36, 5.439], [0.051, 3.935, 6.16], [1.637, 1.801, 14.875], [9.838, 3.474, 7.555], [2.045, 1.435, 12.05], [8.956, 8.503, 7.574], [1.795, 10.536, 9.903], [2.033, 10.411, 11.486], [6.206, 2.315, 8.958], [4.578, 7.365, 7.954], [5.369, 8.294, 5.686], [9.338, 4.465, 5.206], [7.127, 4.163, 13.095], [8.583, 6.984, 5.295], [2.973, 9.179, 6.427], [0.292, 2.152, 10.264], [1.333, 9.26, 6.384], [5.412, 1.902, 7.601], [0.773, 3.716, 12.332], [9.041, 8.372, 5.952], [6.839, 8.141, 18.353], [1.845, 1.586, 6.283], [8.472, 9.119, 12.395], [5.596, 4.886, 7.327], [0.627, 2.223, 11.864], [6.34, 9.924, 9.29], [3.397, 1.702, 5.873], [10.059, 1.46, 12.867], [3.217, 5.222, 8.066], [0.969, 8.95, 7.941], [6.674, 5.241, 5.066], [5.447, 8.132, 23.238], [2.505, 6.994, 12.435], [9.404, 6.393, 23.611], [8.808, 3.423, 17.687], [8.963, 8.169, 19.3], [-0.194, 2.788, 20.012], [1.346, 9.889, 23.658], [4.15, 9.881, 23.608], [1.664, 4.634, 21.834], [9.445, 4.645, 21.648], [6.532, 4.937, 17.828], [5.557, 6.471, 20.052], [1.346, 6.384, 23.652], [6.92, 1.135, 21.847], [5.446, 1.132, 23.234], [6.592, 9.886, 23.664], [9.25, 4.341, 19.438], [9.451, 1.136, 21.651], [3.874, 8.043, 18.549], [9.396, 2.896, 23.602], [1.67, 1.134, 21.843], [5.019, 9.497, 16.521], [4.201, 8.126, 21.649], [6.923, 8.139, 21.853], [1.564, 8.366, 13.604], [0.626, 6.859, 14.496], [2.478, 4.78, 14.024], [4.193, 4.631, 21.642], [1.34, 2.888, 23.653], [0.876, 9.564, 12.198], [0.177, 10.08, 17.044], [8.342, 6.244, 19.94], [0.754, 1.114, 19.915], [9.453, 8.15, 21.658], [7.086, 0.593, 17.644], [6.917, 4.64, 21.841], [2.784, 6.383, 22.125], [6.587, 2.886, 23.653], [8.035, 6.389, 22.137], [0.196, 4.638, 23.231], [5.895, 4.559, 19.748], [4.199, 1.128, 21.646], [2.077, 3.847, 16.631], [4.149, 6.377, 23.603], [1.843, 8.375, 19.309], [8.12, 9.953, 20.065], [7.066, 9.352, 16.726], [2.242, 5.286, 18.446], [4.145, 2.884, 23.6], [1.928, 9.074, 17.287], [0.497, 9.748, 14.889], [0.202, 8.139, 23.241], [0.197, 1.138, 23.236], [7.593, 3.184, 20.032], [2.786, 9.885, 22.13], [6.592, 6.382, 23.662], [8.03, 2.889, 22.128], [2.435, 2.526, 19.887], [9.402, 9.897, 23.622], [2.78, 2.885, 22.123], [0.193, 7.302, 18.884], [7.384, 8.165, 15.038], [2.396, 10.099, 20.093], [3.349, 2.504, 15.592], [0.432, 4.614, 18.3], [5.442, 4.633, 23.23], [6.708, 0.823, 19.521], [8.039, 9.889, 22.142], [1.671, 8.137, 21.846], [-0.044, 2.983, 16.886], [4.691, 4.061, 15.799], [2.458, 6.466, 19.998], [5.584, 0.716, 12.208], [6.939, 0.12, 14.366], [3.686, 8.288, 16.53], [0.19, 0.933, 14.401], [5.97, 5.265, 16.091], [2.298, 6.443, 16.814], [1.341, 5.382, 15.4], [0.072, 9.772, 19.177], [7.166, 9.021, 13.573], [3.084, 8.601, 14.802], [1.945, 5.263, 12.183], [0.801, 1.342, 17.866], [3.78, 2.506, 18.806], [4.748, 1.675, 14.48], [5.733, 8.647, 12.608], [0.235, 5.999, 11.559], [5.445, 9.849, 19.858], [5.39, 8.126, 19.522], [7.054, 2.58, 13.422], [-0.161, 4.348, 15.366], [4.006, 4.31, 18.684], [9.025, 8.976, 17.282], [5.343, 2.416, 19.544], [3.334, 4.466, 11.193], [3.697, 1.647, 17.32], [9.716, 1.228, 15.849]]}, "run_times": ["melt and quench of 2 cells with the learned potential PET-MAD, 64 runs (170 atoms): 2,487 to 5,472 s each on 4 vCPUs (AMD EPYC, Intel Xeon).", "r²SCAN relaxation, 128 runs (170 atoms): 121 to 1,749 s each on 16 vCPUs (AMD EPYC, Intel Xeon).", "HSE06 single point, 4 runs (170 atoms): 461 to 986 s each on 16 vCPUs (AMD EPYC, Intel Xeon)."]}